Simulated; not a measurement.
{"material": "amorphous SiO₂/largely crystalline HfO₂ with an oxide layer of 50% V and 50% Y", "family": "dipole layers between amorphous silica and largely crystalline hafnia", "design": {"dopant": "V", "codopant": "Y", "share": 50}, "added_cations_1e14_per_cm2": {"V": 3.63, "Y": 3.63}, "method": "Learned potentials made this structure. NEP89 quenched the two films, and PET-MAD relaxed them, and then, with every mass set to 25 u, melted the middle of the stack at 5000 K, held it at 3200 K for 4.5 ps, cooled it to 1400 K in 9 ps and then to 100 K, and relaxed it. r²SCAN at 500 eV (PAW, Γ point, dipole correction) then relaxed it for up to 12 steps, towards 0.12 eV/Å. Atoms tagged 0 stayed where the potentials put them, and those tagged 2 moved as one body. The undoped stacks' and crystalline oxides' values were calculated beforehand in the DFT code, with the same PAW files. A threshold shift is the vacuum step of a blank, which is the same stack with a layer of HfO₂, less this stack's.", "check_against_measurements": "This method missed its check: for six elements, differences between mean shifts were 0.32 V off, where 0.25 was allowed and predicting no change gives 0.44. That supports a large change's direction, and not its size. The other quantities are unchecked. No measured shift was compared for V. Measured with Y alone, in other stacks: −0.14 V for 0.1 nm of its oxide, and −0.22 V for 0.7 nm (Zheng et al., IEEE Transactions on Electron Devices, 2022).", "limits": "There is no silicon channel, gate metal or fixed charge, and the layer was put at the interface by hand. The potentials have no explicit long-range electrostatics. PET-MAD's energies favour large dipoles more than r²SCAN's do, so it probably exaggerates differences between layers. The slab's free faces can set its gap. The melt's height is fixed by an assumed volume for each oxide, which the added thickness mostly repeats.", "note": "This is one small glass. Its step scatters from glass to glass by 0.6 to 1.2 V, depending on the layer, so only the mean of many is a prediction. A state's shares are as the DFT code divides it among the atoms, and another division would give other shares.", "zero_of_the_shifts": "The blank only adds HfO₂ to HfO₂, which should shift nothing, yet its vacuum step lies 0.26 ± 0.05 V from that of the stack with no layer, for an unknown cause. So the zero of these shifts is unsure by about that much, and those from the blank were mostly more negative than the measured ones. This layer's mean shift is negative from the blank and positive from the stack with no layer, so the calculation doesn't show which way it moves a threshold.", "threshold_shift_of_all_cells_V": {"mean": -0.261, "standard_error": 0.068, "cells": 127, "mean_from_the_stack_with_no_layer": 0.007}, "r2SCAN": {"vacuum_step_hafnia_less_silica_eV": -1.996, "slab_gap_eV": 2.669, "highest_filled_state_shares": {"Si": 0.03, "O": 0.95, "Hf": 0.0, "V": 0.0, "Y": 0.01}, "lowest_empty_state_shares": {"Si": 0.0, "O": 0.26, "Hf": 0.05, "V": 0.7, "Y": 0.0}, "threshold_shift_V": 0.729, "largest_force_left_eV_per_angstrom": 0.094, "dopants": {"V": {"effective_coordination_number": 3.91, "oxygen_bond_angstrom": 1.716, "share_of_its_oxygens_on_Si": 0.0, "share_of_its_oxygens_on_Hf": 0.67}, "Y": {"effective_coordination_number": 5.02, "oxygen_bond_angstrom": 2.228, "share_of_its_oxygens_on_Si": 0.44, "share_of_its_oxygens_on_Hf": 0.31}}, "Si_O_Si_bridges": 44, "oxygens_on_one_Si": 8, "O_O_bonds": 0}, "structure_from_the_learned_potentials": {"cell_angstrom": [10.5, 10.5, 30.0], "elements": "Si O Si O O O O O O Si O O Si O O O Si O O O Si O O O Si O O O O O Si O Si Si Si Si Si Si O O O O O Si Si O O O Si O O Si O Si Si O O Si O Si O O O O Si O O O O O Si O O O O Hf O O O O Hf O O Hf O Hf Hf O O O O O Hf O Hf O Hf O Hf Hf Hf O Hf O Hf O Hf O Hf O O Hf O O Hf O Hf O O O O O O Hf Hf Hf Hf O O O O Hf O O O O O O O O O Hf O O O O O O O O O V O O Y O O V O V Y O O Y Y O O V", "tags": "110101100111101110000000111110101111000111001001001010011001101110010001122221121222121211112112111212122211222112112211121112211222222211112212111111111111111111111111", "positions_angstrom": [[8.437, 5.479, 11.419], [6.813, 0.58, 16.224], [9.562, 9.841, 6.651], [0.328, 8.434, 12.063], [8.583, 8.67, 6.043], [9.46, 4.285, 11.031], [3.565, 1.452, 12.067], [3.155, 3.699, 8.207], [9.185, 4.072, 5.947], [2.409, 6.492, 10.894], [3.608, 9.899, 10.359], [4.25, 9.738, 16.289], [7.862, 8.053, 9.836], [2.905, 9.26, 7.939], [2.11, 7.728, 9.92], [5.708, 3.427, 9.941], [2.413, 9.251, 9.498], [1.441, 1.63, 7.642], [7.373, 2.01, 6.126], [2.531, 6.176, 7.656], [7.741, 3.559, 6.578], [5.068, 5.57, 7.936], [2.299, 7.861, 5.716], [6.284, 1.317, 8.398], [3.656, 10.387, 11.917], [1.184, 3.045, 9.93], [6.627, 8.57, 10.751], [4.433, 4.409, 12.226], [7.357, 0.073, 12.348], [8.574, 0.166, 7.668], [6.472, 9.218, 12.229], [7.752, 3.458, 8.233], [1.665, 8.35, 13.008], [6.894, 2.544, 9.267], [5.718, 3.851, 11.512], [7.559, 1.632, 12.008], [7.122, 0.737, 7.141], [2.515, 6.272, 6.039], [0.587, 4.054, 7.662], [2.408, 9.768, 12.762], [8.501, 2.367, 13.104], [3.556, 5.672, 10.058], [2.121, 0.061, 5.738], [1.067, 1.28, 6.073], [7.925, 6.975, 13.944], [4.037, 5.784, 5.562], [10.129, 0.573, 5.739], [1.025, 9.998, 9.881], [3.575, 5.255, 8.491], [0.416, 9.106, 7.163], [6.988, 4.84, 11.784], [7.108, 8.424, 6.742], [8.922, 7.732, 14.953], [5.492, 5.781, 6.376], [1.964, 9.177, 6.613], [4.964, 9.644, 12.545], [6.946, 8.103, 13.3], [1.657, 3.068, 8.378], [7.347, 8.009, 8.302], [0.559, 3.986, 11.111], [9.124, 9.019, 10.118], [6.373, 9.893, 6.583], [2.593, 7.11, 12.411], [1.181, 5.469, 11.006], [10.375, 9.61, 10.98], [0.985, 2.749, 5.364], [1.237, 5.369, 5.491], [7.837, 1.918, 10.434], [6.233, 7.219, 6.11], [6.572, 4.59, 6.05], [0.334, 4.105, 6.061], [8.285, 6.532, 10.217], [7.526, 4.232, 20.482], [2.324, 8.073, 22.815], [0.561, 3.139, 24.63], [4.073, 6.959, 23.102], [5.819, 5.553, 22.616], [0.56, 1.411, 20.995], [5.177, 1.732, 20.242], [7.577, 0.332, 24.567], [7.71, 8.232, 18.605], [4.069, 3.143, 24.629], [0.568, 0.33, 24.573], [4.067, 1.708, 23.104], [1.5, 10.278, 16.517], [0.573, 6.956, 23.109], [9.187, 5.488, 20.536], [7.565, 3.142, 24.626], [5.355, 4.108, 19.331], [9.214, 6.878, 18.969], [0.314, 9.33, 20.266], [9.65, 0.382, 15.356], [9.316, 4.292, 24.204], [5.985, 9.794, 18.536], [5.9, 5.737, 20.39], [2.312, 0.296, 22.619], [9.34, 0.301, 20.461], [0.54, 6.604, 20.977], [8.643, 1.298, 16.917], [2.315, 4.291, 24.204], [2.263, 10.148, 20.334], [5.817, 2.824, 22.809], [2.619, 8.446, 16.741], [4.066, 5.583, 24.57], [0.563, 1.706, 23.102], [4.08, 8.391, 24.63], [10.128, 8.969, 15.807], [1.932, 6.164, 18.794], [5.818, 4.293, 24.198], [7.573, 8.392, 24.628], [5.824, 8.076, 22.807], [0.677, 7.637, 19.062], [10.497, 4.173, 19.951], [9.316, 5.552, 22.623], [2.279, 5.325, 20.48], [7.132, 2.26, 18.35], [9.326, 9.544, 24.2], [9.327, 8.074, 22.815], [7.589, 1.455, 20.957], [5.843, 4.063, 16.473], [2.43, 8.772, 18.775], [0.578, 8.389, 24.636], [8.579, 2.891, 15.878], [5.903, 10.428, 20.538], [0.979, 2.522, 19.277], [7.568, 1.708, 23.098], [5.826, 9.541, 24.199], [6.665, 8.304, 16.587], [9.602, 1.363, 18.789], [5.821, 0.299, 22.616], [7.564, 5.584, 24.576], [7.573, 6.959, 23.103], [4.07, 0.332, 24.572], [2.314, 2.82, 22.818], [9.322, 0.299, 22.612], [2.31, 5.548, 22.62], [4.138, 9.68, 20.818], [6.192, 2.494, 12.337], [4.042, 6.354, 20.915], [6.293, 6.72, 18.653], [0.567, 5.581, 24.581], [2.325, 9.542, 24.204], [8.958, 9.392, 17.521], [9.315, 2.826, 22.81], [2.271, 0.976, 18.999], [1.342, 8.342, 14.61], [0.68, 7.785, 17.054], [1.881, 1.77, 14.785], [7.54, 6.789, 21.024], [3.772, 6.989, 16.368], [7.044, 5.843, 14.733], [5.847, 9.807, 16.802], [2.565, 3.508, 19.961], [0.856, 2.448, 17.179], [5.681, 6.26, 16.53], [8.83, 6.214, 12.815], [3.299, 4.194, 15.394], [1.995, 1.421, 16.446], [3.616, 1.909, 16.958], [4.435, 3.178, 16.008], [7.12, 3.558, 14.496], [0.966, 3.287, 12.518], [7.796, 9.417, 20.245], [3.112, 3.11, 13.253], [10.437, 1.535, 13.547], [10.058, 0.411, 11.846], [5.026, 2.465, 14.611], [6.48, 2.846, 19.727]]}, "structure_after_r2SCAN": {"cell_angstrom": [10.5, 10.5, 30.0], "elements": "Si O Si O O O O O O Si O O Si O O O Si O O O Si O O O Si O O O O O Si O Si Si Si Si Si Si O O O O O Si Si O O O Si O O Si O Si Si O O Si O Si O O O O Si O O O O O Si O O O O Hf O O O O Hf O O Hf O Hf Hf O O O O O Hf O Hf O Hf O Hf Hf Hf O Hf O Hf O Hf O Hf O O Hf O O Hf O Hf O O O O O O Hf Hf Hf Hf O O O O Hf O O O O O O O O O Hf O O O O O O O O O V O O Y O O V O V Y O O Y Y O O V", "tags": "110101100111101110000000111110101111000111001001001010011001101110010001122221121222121211112112111212122211222112112211121112211222222211112212111111111111111111111111", "positions_angstrom": [[8.479, 5.405, 11.359], [6.922, 0.262, 16.117], [9.562, 9.841, 6.651], [0.408, 8.372, 12.063], [8.583, 8.67, 6.043], [9.536, 4.23, 11.028], [3.655, 1.409, 12.046], [3.155, 3.699, 8.207], [9.185, 4.072, 5.947], [2.466, 6.458, 10.901], [3.623, 9.823, 10.374], [4.356, 9.493, 16.177], [7.879, 7.951, 9.82], [2.905, 9.26, 7.939], [2.119, 7.666, 9.905], [5.734, 3.372, 9.969], [2.43, 9.197, 9.494], [1.441, 1.63, 7.642], [7.373, 2.01, 6.126], [2.531, 6.176, 7.656], [7.741, 3.559, 6.578], [5.068, 5.57, 7.936], [2.299, 7.861, 5.716], [6.284, 1.317, 8.398], [3.708, 10.338, 11.918], [1.225, 3.032, 9.938], [6.662, 8.42, 10.785], [4.526, 4.321, 12.302], [7.395, -0.032, 12.301], [8.574, 0.166, 7.668], [6.5, 9.118, 12.235], [7.752, 3.458, 8.233], [1.757, 8.309, 12.982], [6.921, 2.521, 9.263], [5.785, 3.761, 11.54], [7.648, 1.521, 11.963], [7.122, 0.737, 7.141], [2.515, 6.272, 6.039], [0.587, 4.054, 7.662], [2.438, 9.767, 12.78], [8.601, 2.228, 13.073], [3.595, 5.631, 10.067], [2.121, 0.061, 5.738], [1.067, 1.28, 6.073], [7.952, 6.86, 13.895], [4.037, 5.784, 5.562], [10.129, 0.573, 5.739], [1.041, 9.935, 9.877], [3.575, 5.255, 8.491], [0.416, 9.106, 7.163], [7.065, 4.74, 11.781], [7.108, 8.424, 6.742], [8.996, 7.557, 14.895], [5.492, 5.781, 6.376], [1.964, 9.177, 6.613], [4.996, 9.567, 12.546], [6.954, 8.026, 13.35], [1.657, 3.068, 8.378], [7.347, 8.009, 8.302], [0.629, 3.932, 11.153], [9.159, 8.882, 10.132], [6.373, 9.893, 6.583], [2.729, 7.122, 12.381], [1.265, 5.416, 11.126], [10.4, 9.515, 10.968], [0.985, 2.749, 5.364], [1.237, 5.369, 5.491], [7.891, 1.863, 10.396], [6.233, 7.219, 6.11], [6.572, 4.59, 6.05], [0.334, 4.105, 6.061], [8.289, 6.405, 10.116], [7.621, 3.839, 20.361], [2.423, 7.63, 22.721], [0.66, 2.696, 24.536], [4.172, 6.516, 23.008], [5.918, 5.109, 22.522], [0.649, 0.997, 20.91], [5.255, 1.371, 20.239], [7.676, -0.111, 24.473], [7.802, 7.857, 18.514], [4.168, 2.7, 24.534], [0.666, -0.113, 24.479], [4.166, 1.265, 23.009], [1.588, 10.072, 16.489], [0.672, 6.513, 23.014], [9.29, 5.122, 20.438], [7.664, 2.699, 24.532], [5.408, 3.722, 19.257], [9.302, 6.498, 18.851], [0.403, 8.944, 20.136], [9.752, 0.169, 15.321], [9.414, 3.849, 24.109], [6.075, 9.488, 18.431], [5.98, 5.358, 20.277], [2.41, -0.147, 22.524], [9.435, -0.095, 20.345], [0.62, 6.238, 20.881], [8.708, 1.054, 16.856], [2.414, 3.848, 24.109], [2.356, 9.755, 20.211], [5.916, 2.38, 22.714], [2.694, 8.21, 16.587], [4.164, 5.14, 24.475], [0.662, 1.262, 23.007], [4.178, 7.948, 24.536], [10.199, 8.75, 15.779], [2.03, 5.782, 18.692], [5.917, 3.85, 24.103], [7.672, 7.949, 24.534], [5.922, 7.633, 22.712], [0.779, 7.259, 18.922], [10.637, 3.808, 19.935], [9.415, 5.109, 22.528], [2.345, 4.941, 20.385], [7.157, 1.86, 18.281], [9.425, 9.101, 24.105], [9.425, 7.63, 22.721], [7.687, 1.057, 20.862], [6.016, 3.797, 16.454], [2.523, 8.41, 18.648], [0.677, 7.946, 24.541], [8.654, 2.662, 15.86], [5.993, 10.05, 20.435], [1.093, 2.15, 19.237], [7.667, 1.265, 23.003], [5.925, 9.098, 24.104], [6.749, 7.978, 16.514], [9.697, 1.03, 18.705], [5.919, -0.144, 22.522], [7.663, 5.141, 24.481], [7.672, 6.516, 23.008], [4.168, -0.111, 24.478], [2.413, 2.377, 22.724], [9.42, -0.144, 22.518], [2.408, 5.104, 22.526], [4.236, 9.297, 20.696], [6.294, 2.4, 12.333], [4.134, 5.956, 20.831], [6.343, 6.372, 18.561], [0.666, 5.138, 24.486], [2.423, 9.098, 24.11], [9.047, 9.064, 17.494], [9.414, 2.383, 22.716], [2.387, 0.627, 18.926], [1.451, 8.217, 14.58], [0.775, 7.498, 16.938], [1.995, 1.597, 14.763], [7.636, 6.38, 20.93], [3.819, 6.753, 16.212], [7.12, 5.671, 14.656], [5.95, 9.499, 16.699], [2.682, 3.127, 19.911], [1.003, 2.238, 17.158], [5.698, 5.975, 16.422], [8.864, 6.211, 12.712], [3.498, 4.009, 15.452], [2.119, 1.197, 16.414], [3.763, 1.618, 16.911], [4.6, 2.914, 16.002], [7.229, 3.386, 14.444], [1.024, 3.179, 12.54], [7.875, 9.024, 20.159], [3.179, 3.02, 13.284], [10.524, 1.381, 13.54], [10.054, 0.315, 11.823], [5.141, 2.246, 14.572], [6.541, 2.472, 19.669]]}, "run_times": ["melt and quench of 2 cells with the learned potential PET-MAD, 64 runs (168 atoms): 2,280 to 5,525 s each on 4 vCPUs (AMD EPYC, Intel Xeon).", "r²SCAN relaxation, 128 runs (168 atoms): 89 to 735 s each on 16 vCPUs (AMD EPYC, Intel Xeon).", "HSE06 single point, 4 runs (168 atoms): 454 to 712 s each on 16 vCPUs (AMD EPYC)."]}